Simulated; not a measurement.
{"series": "Responses to fields and strains: Fluorite oxides with 1 Al on cation sites, 1 Gd on cation sites and 1 anion vacancy, in a cell of 32 formula units, stress-free", "what_changes": "the host", "about": "These values are gathered from the members' own records, and the series may have further members that aren't given here. A pair of members is compared in the methods that have both. The methods disagree on it if two put it in opposite orders, each by more than any stated margin, and it's otherwise too close to tell if one is within that margin. Signs are counted likewise. A percentage is null where the mean size is within the margin. Agreement between methods doesn't show that they're right.", "quantities": [{"quantity": "the polar phase's mean static permittivity", "methods_and_checks": ["DFT, for one domain at 0 K, from structures that the learned potential PET-MAD proposed. Each functional has its own relaxations. Against measurements, the static permittivity of stress-free cells in r²SCAN+rVV10 had errors of −31 to +145% (8 values) in HfO2 and its alloys and −11 to +27% (6 values) in ZrO2 and its alloys."], "members": [{"member": "Hf0.5Zr0.5O2", "r²SCAN+rVV10": 23.2, "r²SCAN": 24.0, "PBEsol": 24.5, "LDA": 23.1, "HSE06": 23.2}, {"member": "HfO2", "r²SCAN+rVV10": 21.1, "r²SCAN": 21.9, "PBEsol": 22.5, "LDA": 21.3, "HSE06": 21.2}, {"member": "ZrO2", "r²SCAN+rVV10": 25.5, "r²SCAN": 26.3, "PBEsol": 26.8, "LDA": 25.1, "HSE06": 25.4}], "agreement": {"margin": 0.3, "all methods": {"on_each_member's_sign": {"agree": 3, "disagree": 0}, "on_each_pair's_order": {"agree": 3, "disagree": 0}}, "r²SCAN against r²SCAN+rVV10": {"on_each_member's_sign": {"agree": 3, "disagree": 0}, "on_each_pair's_order": {"agree": 3, "disagree": 0}, "mean_difference": 0.8, "mean_absolute_difference_as_percent_of_the_mean_size": 3.4, "mean_absolute_difference_in_changes_between_members_as_percent_of_their_mean_size": 0.0}, "PBEsol against r²SCAN+rVV10": {"on_each_member's_sign": {"agree": 3, "disagree": 0}, "on_each_pair's_order": {"agree": 3, "disagree": 0}, "mean_difference": 1.33, "mean_absolute_difference_as_percent_of_the_mean_size": 5.7, "mean_absolute_difference_in_changes_between_members_as_percent_of_their_mean_size": 2.3}, "LDA against r²SCAN+rVV10": {"on_each_member's_sign": {"agree": 3, "disagree": 0}, "on_each_pair's_order": {"agree": 3, "disagree": 0}, "mean_difference": -0.1, "mean_absolute_difference_as_percent_of_the_mean_size": 1.0, "mean_absolute_difference_in_changes_between_members_as_percent_of_their_mean_size": 13.6}, "HSE06 against r²SCAN+rVV10": {"on_each_member's_sign": {"agree": 3, "disagree": 0}, "on_each_pair's_order": {"agree": 3, "disagree": 0}, "mean_difference": 0.0, "mean_absolute_difference_as_percent_of_the_mean_size": 0.3, "mean_absolute_difference_in_changes_between_members_as_percent_of_their_mean_size": 4.5}}}, {"quantity": "the polar phase's e33, in C/m²", "methods_and_checks": ["DFT, for one domain at 0 K, from structures that the learned potential PET-MAD proposed. Each functional has its own relaxations. Signs are for an axis along the polarisation, as counted from the fluorite structure. This quantity wasn't checked against measurements in HfO2 or ZrO2."], "members": [{"member": "Hf0.5Zr0.5O2", "r²SCAN+rVV10": -1.52, "r²SCAN": -1.39, "PBEsol": -1.45, "LDA": -1.63, "HSE06": -1.38}, {"member": "HfO2", "r²SCAN+rVV10": -1.45, "r²SCAN": -1.35, "PBEsol": -1.39, "LDA": -1.52, "HSE06": -1.38}, {"member": "ZrO2", "r²SCAN+rVV10": -1.68, "r²SCAN": -1.5, "PBEsol": -1.59, "LDA": -1.84, "HSE06": -1.43}], "agreement": {"margin": 0.015, "all methods": {"on_each_member's_sign": {"agree": 3, "disagree": 0}, "on_each_pair's_order": {"agree": 2, "disagree": 0, "too_close_to_tell": 1}}, "r²SCAN against r²SCAN+rVV10": {"on_each_member's_sign": {"agree": 3, "disagree": 0}, "on_each_pair's_order": {"agree": 3, "disagree": 0}, "mean_difference": 0.137, "mean_absolute_difference_as_percent_of_the_mean_size": 8.8, "mean_absolute_difference_in_changes_between_members_as_percent_of_their_mean_size": 34.8}, "PBEsol against r²SCAN+rVV10": {"on_each_member's_sign": {"agree": 3, "disagree": 0}, "on_each_pair's_order": {"agree": 3, "disagree": 0}, "mean_difference": 0.0733, "mean_absolute_difference_as_percent_of_the_mean_size": 4.7, "mean_absolute_difference_in_changes_between_members_as_percent_of_their_mean_size": 13.0}, "LDA against r²SCAN+rVV10": {"on_each_member's_sign": {"agree": 3, "disagree": 0}, "on_each_pair's_order": {"agree": 3, "disagree": 0}, "mean_difference": -0.113, "mean_absolute_difference_as_percent_of_the_mean_size": 7.3, "mean_absolute_difference_in_changes_between_members_as_percent_of_their_mean_size": 39.1}, "HSE06 against r²SCAN+rVV10": {"on_each_member's_sign": {"agree": 3, "disagree": 0}, "on_each_pair's_order": {"agree": 2, "disagree": 0, "too_close_to_tell": 1}, "mean_difference": 0.153, "mean_absolute_difference_as_percent_of_the_mean_size": 9.9, "mean_absolute_difference_in_changes_between_members_as_percent_of_their_mean_size": 78.3}}}, {"quantity": "the polar phase's d33 with its plane clamped, in pm/V", "methods_and_checks": ["DFT, for one domain at 0 K, from structures that the learned potential PET-MAD proposed. Each functional has its own relaxations. Signs are for an axis along the polarisation, as counted from the fluorite structure. This quantity wasn't checked against measurements in HfO2 or ZrO2."], "members": [{"member": "Hf0.5Zr0.5O2", "r²SCAN+rVV10": -3.98, "r²SCAN": -3.67, "PBEsol": -3.97, "LDA": -4.27, "HSE06": -3.57}, {"member": "HfO2", "r²SCAN+rVV10": -3.67, "r²SCAN": -3.44, "PBEsol": -3.69, "LDA": -3.86, "HSE06": -3.49}, {"member": "ZrO2", "r²SCAN+rVV10": -4.56, "r²SCAN": -4.07, "PBEsol": -4.47, "LDA": -4.97, "HSE06": -3.75}], "agreement": {"margin": 0.05, "all methods": {"on_each_member's_sign": {"agree": 3, "disagree": 0}, "on_each_pair's_order": {"agree": 3, "disagree": 0}}, "r²SCAN against r²SCAN+rVV10": {"on_each_member's_sign": {"agree": 3, "disagree": 0}, "on_each_pair's_order": {"agree": 3, "disagree": 0}, "mean_difference": 0.343, "mean_absolute_difference_as_percent_of_the_mean_size": 8.4, "mean_absolute_difference_in_changes_between_members_as_percent_of_their_mean_size": 29.2}, "PBEsol against r²SCAN+rVV10": {"on_each_member's_sign": {"agree": 3, "disagree": 0}, "on_each_pair's_order": {"agree": 3, "disagree": 0}, "mean_difference": 0.0267, "mean_absolute_difference_as_percent_of_the_mean_size": 1.0, "mean_absolute_difference_in_changes_between_members_as_percent_of_their_mean_size": 12.4}, "LDA against r²SCAN+rVV10": {"on_each_member's_sign": {"agree": 3, "disagree": 0}, "on_each_pair's_order": {"agree": 3, "disagree": 0}, "mean_difference": -0.297, "mean_absolute_difference_as_percent_of_the_mean_size": 7.3, "mean_absolute_difference_in_changes_between_members_as_percent_of_their_mean_size": 24.7}, "HSE06 against r²SCAN+rVV10": {"on_each_member's_sign": {"agree": 3, "disagree": 0}, "on_each_pair's_order": {"agree": 3, "disagree": 0}, "mean_difference": 0.467, "mean_absolute_difference_as_percent_of_the_mean_size": 11.5, "mean_absolute_difference_in_changes_between_members_as_percent_of_their_mean_size": 70.8}}}, {"quantity": "the tetragonal phase's mean static permittivity", "methods_and_checks": ["DFT, for one domain at 0 K, from structures that the learned potential PET-MAD proposed. Each functional has its own relaxations. Against measurements, the static permittivity of stress-free cells in r²SCAN+rVV10 had errors of −31 to +145% (8 values) in HfO2 and its alloys and −11 to +27% (6 values) in ZrO2 and its alloys."], "members": [{"member": "Hf0.5Zr0.5O2", "note": "In r²SCAN, PBEsol and HSE06 the tetragonal cell has distorted with the cell's own period, and only 65 to 72% of the Hf and Zr that could have eight bonds keep them. That can halve its permittivity. The other methods are in a less distorted form.", "r²SCAN+rVV10": 46.0, "r²SCAN": 69.6, "PBEsol": 46.1, "LDA": 41.5, "HSE06": 51.1}, {"member": "HfO2", "note": "In every method the tetragonal cell has distorted with the cell's own period, and only 34 to 57% of the Hf and Zr that could have eight bonds keep them. That can halve its permittivity. The tetragonal phase's ions don't respond linearly to fields of ±1 MV/cm in r²SCAN+rVV10, so its linear values may hold only for much smaller ones.", "r²SCAN+rVV10": 34.1, "r²SCAN": 30.3, "PBEsol": 36.0, "LDA": 35.6, "HSE06": 28.3}, {"member": "ZrO2", "r²SCAN+rVV10": 41.9, "r²SCAN": 49.3, "PBEsol": 44.8, "LDA": 36.4, "HSE06": 47.2}], "agreement": {"margin": 0.4, "all methods": {"on_each_member's_sign": {"agree": 3, "disagree": 0}, "on_each_pair's_order": {"agree": 3, "disagree": 0}}, "r²SCAN against r²SCAN+rVV10": {"on_each_member's_sign": {"agree": 3, "disagree": 0}, "on_each_pair's_order": {"agree": 3, "disagree": 0}, "mean_difference": 9.07, "mean_absolute_difference_as_percent_of_the_mean_size": 28.5, "mean_absolute_difference_in_changes_between_members_as_percent_of_their_mean_size": 230.3}, "PBEsol against r²SCAN+rVV10": {"on_each_member's_sign": {"agree": 3, "disagree": 0}, "on_each_pair's_order": {"agree": 3, "disagree": 0}, "mean_difference": 1.63, "mean_absolute_difference_as_percent_of_the_mean_size": 4.0, "mean_absolute_difference_in_changes_between_members_as_percent_of_their_mean_size": 23.5}, "LDA against r²SCAN+rVV10": {"on_each_member's_sign": {"agree": 3, "disagree": 0}, "on_each_pair's_order": {"agree": 3, "disagree": 0}, "mean_difference": -2.83, "mean_absolute_difference_as_percent_of_the_mean_size": 9.4, "mean_absolute_difference_in_changes_between_members_as_percent_of_their_mean_size": 58.8}, "HSE06 against r²SCAN+rVV10": {"on_each_member's_sign": {"agree": 3, "disagree": 0}, "on_each_pair's_order": {"agree": 3, "disagree": 0}, "mean_difference": 1.53, "mean_absolute_difference_as_percent_of_the_mean_size": 13.3, "mean_absolute_difference_in_changes_between_members_as_percent_of_their_mean_size": 93.3}}}, {"quantity": "the monoclinic phase's mean static permittivity", "methods_and_checks": ["DFT, for one domain at 0 K, from structures that the learned potential PET-MAD proposed. Each functional has its own relaxations. Against measurements, the static permittivity of stress-free cells in r²SCAN+rVV10 had errors of −31 to +145% (8 values) in HfO2 and its alloys and −11 to +27% (6 values) in ZrO2 and its alloys."], "members": [{"member": "Hf0.5Zr0.5O2", "r²SCAN+rVV10": 18.5, "r²SCAN": 18.9, "PBEsol": 19.6, "LDA": 18.5, "HSE06": 18.2}, {"member": "HfO2", "r²SCAN+rVV10": 17.4, "r²SCAN": 17.8, "PBEsol": 18.6, "LDA": 17.7, "HSE06": 17.1}, {"member": "ZrO2", "r²SCAN+rVV10": 19.7, "r²SCAN": 20.1, "PBEsol": 20.8, "LDA": 19.5, "HSE06": 19.4}], "agreement": {"margin": 0.2, "all methods": {"on_each_member's_sign": {"agree": 3, "disagree": 0}, "on_each_pair's_order": {"agree": 3, "disagree": 0}}, "r²SCAN against r²SCAN+rVV10": {"on_each_member's_sign": {"agree": 3, "disagree": 0}, "on_each_pair's_order": {"agree": 3, "disagree": 0}, "mean_difference": 0.4, "mean_absolute_difference_as_percent_of_the_mean_size": 2.2, "mean_absolute_difference_in_changes_between_members_as_percent_of_their_mean_size": 0.0}, "PBEsol against r²SCAN+rVV10": {"on_each_member's_sign": {"agree": 3, "disagree": 0}, "on_each_pair's_order": {"agree": 3, "disagree": 0}, "mean_difference": 1.13, "mean_absolute_difference_as_percent_of_the_mean_size": 6.1, "mean_absolute_difference_in_changes_between_members_as_percent_of_their_mean_size": 4.3}, "LDA against r²SCAN+rVV10": {"on_each_member's_sign": {"agree": 3, "disagree": 0}, "on_each_pair's_order": {"agree": 3, "disagree": 0}, "mean_difference": 0.0333, "mean_absolute_difference_as_percent_of_the_mean_size": 0.9, "mean_absolute_difference_in_changes_between_members_as_percent_of_their_mean_size": 21.7}, "HSE06 against r²SCAN+rVV10": {"on_each_member's_sign": {"agree": 3, "disagree": 0}, "on_each_pair's_order": {"agree": 3, "disagree": 0}, "mean_difference": -0.3, "mean_absolute_difference_as_percent_of_the_mean_size": 1.6, "mean_absolute_difference_in_changes_between_members_as_percent_of_their_mean_size": 0.0}}}]}